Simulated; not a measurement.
{"formula": "Cs2Ag2VTe4", "space_group": "C222", "property": "orbital make-up of the electronic states", "method": {"name": "r²SCAN+rVV10, with Löwdin's projections of the states", "program": "our DFT code", "known_error": "In our tests on 61 crystals, our DFT code and VASP agreed within 0.05 eV on a centre and 1 point on a share nine times in ten, but another choice of orbitals often changes a share by 10 to 60% of itself, and typically moves a centre by 0.1 eV, or by 0.3 for an early metal's d and 0.7 for a metal's p."}, "notes": ["Our DFT code projects the states on free atoms' orbitals, made orthogonal by Löwdin's method, and our own script averages over energy, so counts and shares are approximate.", "A shell's centre is the mean energy of the middle 80% of its filled states, over all its element's atoms, and its marks are the means around their 10% and 90% points. Its count includes its share of the bonds, so a formally empty shell has one too.", "Energies are from the Fermi level, and states are counted down to −12 eV, or −17 for Cs 5p, V 3d, Te 5s and Te 5p. A shell may have gaps between its marks, so its centre is a mean and needn't be a level. Weight in a distant band can pull a mark far out, and the centre too.", "Densities of states are of both spins, and are converged to about 5%, except beside narrow peaks and in dips. Those at the Fermi level are averaged over about 0.1 eV, so beside a steep edge they take in its tail.", "The empty d shell of Cs isn't projected on, though those of Ca, Sr and Ba are. So the other atoms' figures take in part of that weight, and can read up to about a fifth higher than they would beside one of those three.", "The rest of the states lies in shells that aren't named, such as most elements' outer s, or in no orbital, as between the atoms. Most metals' empty p shells aren't projected on, so their neighbours' counts and shares take in part of that weight.", "These states are calculated without spin–orbit coupling, which would split Cs 5p and Te 5p.", "The remaining notes are on the crystal's structure and ground state.", "r²SCAN+rVV10 can give a metal moments that are too large, or that the real one lacks, and can choose the wrong order."], "caution": "The crystal's structure or ground state is in some doubt; see the notes after the results.", "values": {"filled_shells": {"Cs 5p": {"electrons_per_atom": 6.0, "centre_eV": -9.13, "lower_mark_eV": -9.3, "upper_mark_eV": -9.0}, "Ag 4d": {"electrons_per_atom": 9.9, "centre_eV": -4.39, "lower_mark_eV": -4.9, "upper_mark_eV": -2.7}, "V 3d": {"electrons_per_atom": 3.8, "centre_eV": -1.88, "lower_mark_eV": -3.9, "upper_mark_eV": -0.3}, "Te 5s": {"electrons_per_atom": 1.8, "centre_eV": -11.2, "lower_mark_eV": -11.6, "upper_mark_eV": -8.8}, "Te 5p": {"electrons_per_atom": 4.8, "centre_eV": -2.49, "lower_mark_eV": -4.7, "upper_mark_eV": -0.9}}, "states_at_the_fermi_level_per_eV_per_atom": 0.23, "mean_states_per_eV_per_atom_in_ranges_from_the_fermi_level": {"−1.5 to 0 eV": 0.52, "−0.3 to 0 eV": 0.2, "0 to 0.3 eV": 0.32, "0 to 1.5 eV": 0.35}, "shares_at_the_fermi_level_percent": {"V 3d": 59, "Te 5p": 32, "Ag 4d": 4, "the rest": 4}, "states_at_the_fermi_level_per_eV_per_atom_of_its_element": {"Ag 4d": 0.041, "V 3d": 1.23, "Te 5s": 0.002, "Te 5p": 0.17}}, "structure": {"cell": {"a": 6.562, "b": 14.724, "c": 6.525}, "sites": [["Cs", "4k", 0.25, 0.25, 0.2687], ["Ag", "2a", 0, 0, 0], ["Ag", "2c", 0.5, 0, 0.5], ["V", "2b", 0, 0.5, 0], ["Te", "8l", 0.2283, 0.396, 0.7738]], "relaxed_in": "r²SCAN+rVV10", "starting_structure": "a calculated one, made by putting other elements into a structure from the Materials Project or the Crystallography Open Database and relaxing it with the learned potential PET-OMat"}, "ground_state": {"method": "r²SCAN+rVV10", "program": "our DFT code", "energy_above_hull_meV_per_atom": 10, "magnetic_order": "ferromagnetic", "kind_of_order_is_decided_in_this_method": false}, "notes_on_the_results": {"notes": ["Within 1.5 eV of the Fermi level the density of states, per eV and atom and averaged over about 0.1 eV, is highest (0.87) at −1.10 eV. It stays above half of that from −1.43 to −0.63 eV. Within 1.5 eV of the Fermi level it is lowest (0.018) at +0.50 eV.", "The remaining notes are on the crystal's structure and ground state.", "The magnetic order is undecided, since the lowest states are too close to rank with confidence."]}, "run_times": {"this_property": ["Our DFT code, r²SCAN+rVV10 single point with density of states (9 atoms, 6×6×6 k-mesh, 1,210-point k-mesh for the density of states, spin-polarised): 3.5 min on 16 vCPUs (Intel Xeon)."]}}